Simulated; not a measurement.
{"series": "The ions of M(NtBu)H3, in the gas", "what_changes": "the central atom, M", "about": "These values are gathered from the members' own records, and the series may have further members that aren't given here. A pair of members is compared in the methods that have both. The methods disagree on it if two put it in opposite orders, each by more than any stated margin, and it's otherwise too close to tell if one is within that margin. Signs are counted likewise. A percentage is null where the mean size is within the margin. Agreement between methods doesn't show that they're right.", "quantities": [{"quantity": "the vertical ionisation energy, in eV", "methods_and_checks": ["Single points in PySCF, in a triple-zeta basis with diffuse functions (quadruple zeta for CCSD(T)), on ωB97X-D3(BJ) structures, with a shared spin–orbit shift and, unless the value is vertical, zero-point energy. A member may never have been made. The check that follows covers only the members that are marked as within it. On 24 measured vertical ionisation energies of transition metals' compounds (d⁰ and d¹⁰ halides and oxides, metallocenes and two carbonyls), ωB97M-V is off by a mean of 0.22 eV (2.3%), which passes the limit of 5% that was set beforehand, as do its trends."], "members": [{"member": "V(NtBu)H3", "note": "ωB97M-V is 0.41 eV from CCSD(T) for this value, so the main value is unsure. The double hybrid lies 0.67 eV outside the other functionals' range for this value. Either side may be wrong, as where one determinant describes a species badly.", "ωB97M-V": 9.98, "PBE0-D3(BJ)": 9.83, "r²SCAN-D4": 9.77, "B2GP-PLYP-D3(BJ)": 10.65, "CCSD(T)": 10.39}, {"member": "Nb(NtBu)H3", "ωB97M-V": 9.74, "PBE0-D3(BJ)": 9.56, "r²SCAN-D4": 9.44, "B2GP-PLYP-D3(BJ)": 10.09, "CCSD(T)": 10.03}, {"member": "Ta(NtBu)H3", "ωB97M-V": 9.54, "PBE0-D3(BJ)": 9.37, "r²SCAN-D4": 9.28, "B2GP-PLYP-D3(BJ)": 9.82, "CCSD(T)": 9.83}], "agreement": {"margin": 0.05, "all methods": {"on_each_member's_sign": {"agree": 3, "disagree": 0}, "on_each_pair's_order": {"agree": 3, "disagree": 0}}, "PBE0-D3(BJ) against ωB97M-V": {"on_each_member's_sign": {"agree": 3, "disagree": 0}, "on_each_pair's_order": {"agree": 3, "disagree": 0}, "mean_difference": -0.167, "mean_absolute_difference_as_percent_of_the_mean_size": 1.7, "mean_absolute_difference_in_changes_between_members_as_percent_of_their_mean_size": 6.8}, "r²SCAN-D4 against ωB97M-V": {"on_each_member's_sign": {"agree": 3, "disagree": 0}, "on_each_pair's_order": {"agree": 3, "disagree": 0}, "mean_difference": -0.257, "mean_absolute_difference_as_percent_of_the_mean_size": 2.6, "mean_absolute_difference_in_changes_between_members_as_percent_of_their_mean_size": 20.5}, "B2GP-PLYP-D3(BJ) against ωB97M-V": {"on_each_member's_sign": {"agree": 3, "disagree": 0}, "on_each_pair's_order": {"agree": 3, "disagree": 0}, "mean_difference": 0.433, "mean_absolute_difference_as_percent_of_the_mean_size": 4.4, "mean_absolute_difference_in_changes_between_members_as_percent_of_their_mean_size": 88.6}, "CCSD(T) against ωB97M-V": {"on_each_member's_sign": {"agree": 3, "disagree": 0}, "on_each_pair's_order": {"agree": 3, "disagree": 0}, "mean_difference": 0.33, "mean_absolute_difference_as_percent_of_the_mean_size": 3.4, "mean_absolute_difference_in_changes_between_members_as_percent_of_their_mean_size": 27.3}}}, {"quantity": "the adiabatic ionisation energy, in eV", "methods_and_checks": ["Single points in PySCF, in a triple-zeta basis with diffuse functions (quadruple zeta for CCSD(T)), on ωB97X-D3(BJ) structures, with a shared spin–orbit shift and, unless the value is vertical, zero-point energy. A member may never have been made. Each ion has the lowest form that any start reached. Other isomers weren't searched for, and may lie lower. The check that follows covers only the members that are marked as within it. On 23 measured adiabatic ionisation energies of transition metals' compounds (small oxides, carbonyls, Cp compounds and three monofluorides), ωB97M-V is off by a mean of 0.22 eV (2.9%), which passes the limit of 5% that was set beforehand, as do its trends."], "members": [{"member": "V(NtBu)H3", "note": "V(NtBu)H3⁺ has 1 stretched or broken V–H bond (2.63 Å), 1 new V–C contact at a bonding distance (2.41 Å), 1 new N–H contact at a bonding distance (1.01 Å) and 1 new H–H contact at a bonding distance (0.79 Å). So this value isn't comparable with an intact ion's. ωB97M-V is 0.82 eV from CCSD(T) for this value, so the main value is unsure. CCSD(T) is unsure, since its triples move it by 1.06 eV for this value. Its own record has more doubts.", "ωB97M-V": 6.17, "PBE0-D3(BJ)": 6.13, "r²SCAN-D4": 6.77, "B2GP-PLYP-D3(BJ)": 7.29, "CCSD(T)": 7.0}, {"member": "Nb(NtBu)H3", "note": "Nb(NtBu)H3⁺ has 1 new Nb–C contact at a bonding distance (2.50 Å) and 1 new N–H contact at a bonding distance (1.02 Å). So this value isn't comparable with an intact ion's.", "ωB97M-V": 7.46, "PBE0-D3(BJ)": 7.41, "r²SCAN-D4": 7.56, "B2GP-PLYP-D3(BJ)": 7.79, "CCSD(T)": 7.78}, {"member": "Ta(NtBu)H3", "note": "Ta(NtBu)H3⁺ has 1 new N–H contact at a bonding distance (1.03 Å). So this value isn't comparable with an intact ion's.", "ωB97M-V": 8.01, "PBE0-D3(BJ)": 7.98, "r²SCAN-D4": 8.05, "B2GP-PLYP-D3(BJ)": 8.26, "CCSD(T)": 8.28}], "agreement": {"margin": 0.05, "all methods": {"on_each_member's_sign": {"agree": 3, "disagree": 0}, "on_each_pair's_order": {"agree": 3, "disagree": 0}}, "PBE0-D3(BJ) against ωB97M-V": {"on_each_member's_sign": {"agree": 3, "disagree": 0}, "on_each_pair's_order": {"agree": 3, "disagree": 0}, "mean_difference": -0.04, "mean_absolute_difference_as_percent_of_the_mean_size": 0.6, "mean_absolute_difference_in_changes_between_members_as_percent_of_their_mean_size": 1.1}, "r²SCAN-D4 against ωB97M-V": {"on_each_member's_sign": {"agree": 3, "disagree": 0}, "on_each_pair's_order": {"agree": 3, "disagree": 0}, "mean_difference": 0.247, "mean_absolute_difference_as_percent_of_the_mean_size": 3.4, "mean_absolute_difference_in_changes_between_members_as_percent_of_their_mean_size": 30.4}, "B2GP-PLYP-D3(BJ) against ωB97M-V": {"on_each_member's_sign": {"agree": 3, "disagree": 0}, "on_each_pair's_order": {"agree": 3, "disagree": 0}, "mean_difference": 0.567, "mean_absolute_difference_as_percent_of_the_mean_size": 7.9, "mean_absolute_difference_in_changes_between_members_as_percent_of_their_mean_size": 47.3}, "CCSD(T) against ωB97M-V": {"on_each_member's_sign": {"agree": 3, "disagree": 0}, "on_each_pair's_order": {"agree": 3, "disagree": 0}, "mean_difference": 0.473, "mean_absolute_difference_as_percent_of_the_mean_size": 6.6, "mean_absolute_difference_in_changes_between_members_as_percent_of_their_mean_size": 30.4}}}, {"quantity": "the adiabatic electron affinity, in eV", "methods_and_checks": ["Single points in PySCF, in a triple-zeta basis with diffuse functions (quadruple zeta for CCSD(T)), on ωB97X-D3(BJ) structures, with a shared spin–orbit shift and, unless the value is vertical, zero-point energy. A member may never have been made. Each ion has the lowest form that any start reached. Other isomers weren't searched for, and may lie lower. The check that follows covers only the members that are marked as within it. On 36 measured adiabatic electron affinities of transition metals' compounds (mostly oxides and carbonyls, with only two halides), ωB97M-V is off by a mean of 0.20 eV (9.8%), which passes the limit of 12% that was set beforehand, as do its trends."], "members": [{"member": "V(NtBu)H3", "ωB97M-V": 1.84, "PBE0-D3(BJ)": 1.73, "r²SCAN-D4": 1.51, "B2GP-PLYP-D3(BJ)": 1.03, "CCSD(T)": 1.53}, {"member": "Nb(NtBu)H3", "ωB97M-V": 1.11, "PBE0-D3(BJ)": 0.99, "r²SCAN-D4": 0.97, "B2GP-PLYP-D3(BJ)": 0.84, "CCSD(T)": 1.01}, {"member": "Ta(NtBu)H3", "ωB97M-V": 0.82, "PBE0-D3(BJ)": 0.73, "r²SCAN-D4": 0.73, "B2GP-PLYP-D3(BJ)": 0.6, "CCSD(T)": 0.76}], "agreement": {"margin": 0.05, "all methods": {"on_each_member's_sign": {"agree": 3, "disagree": 0}, "on_each_pair's_order": {"agree": 3, "disagree": 0}}, "PBE0-D3(BJ) against ωB97M-V": {"on_each_member's_sign": {"agree": 3, "disagree": 0}, "on_each_pair's_order": {"agree": 3, "disagree": 0}, "mean_difference": -0.107, "mean_absolute_difference_as_percent_of_the_mean_size": 8.5, "mean_absolute_difference_in_changes_between_members_as_percent_of_their_mean_size": 2.9}, "r²SCAN-D4 against ωB97M-V": {"on_each_member's_sign": {"agree": 3, "disagree": 0}, "on_each_pair's_order": {"agree": 3, "disagree": 0}, "mean_difference": -0.187, "mean_absolute_difference_as_percent_of_the_mean_size": 14.9, "mean_absolute_difference_in_changes_between_members_as_percent_of_their_mean_size": 23.5}, "B2GP-PLYP-D3(BJ) against ωB97M-V": {"on_each_member's_sign": {"agree": 3, "disagree": 0}, "on_each_pair's_order": {"agree": 3, "disagree": 0}, "mean_difference": -0.433, "mean_absolute_difference_as_percent_of_the_mean_size": 34.5, "mean_absolute_difference_in_changes_between_members_as_percent_of_their_mean_size": 57.8}, "CCSD(T) against ωB97M-V": {"on_each_member's_sign": {"agree": 3, "disagree": 0}, "on_each_pair's_order": {"agree": 3, "disagree": 0}, "mean_difference": -0.157, "mean_absolute_difference_as_percent_of_the_mean_size": 12.5, "mean_absolute_difference_in_changes_between_members_as_percent_of_their_mean_size": 24.5}}}, {"quantity": "the peak of the total cross section for ionisation by electrons, in Å²", "methods_and_checks": ["The binary-encounter-Bethe (BEB) model, on PySCF's Hartree–Fock orbitals with its threshold moved to DFT's ionisation energy, or on G₀W₀'s levels from ωB97X-D3(BJ). Both have core potentials beyond Ne. On 1 measured peak cross section of a transition metal's compound, BEB on Hartree–Fock's levels is off by 0.30 Å² (2.0%), but that is too few to judge."], "members": [{"member": "V(NtBu)H3", "BEB on Hartree–Fock's levels": 16.9, "BEB on G₀W₀'s levels": 18.8}, {"member": "Nb(NtBu)H3", "BEB on Hartree–Fock's levels": 18.4, "BEB on G₀W₀'s levels": 20.4}, {"member": "Ta(NtBu)H3", "BEB on Hartree–Fock's levels": 18.5, "BEB on G₀W₀'s levels": 20.4}], "agreement": {"BEB on G₀W₀'s levels against BEB on Hartree–Fock's levels": {"on_each_member's_sign": {"agree": 3, "disagree": 0}, "on_each_pair's_order": {"agree": 2, "disagree": 0, "too_close_to_tell": 1}, "mean_difference": 1.93, "mean_absolute_difference_as_percent_of_the_mean_size": 10.8, "mean_absolute_difference_in_changes_between_members_as_percent_of_their_mean_size": 6.3}}}, {"quantity": "the mean static electronic polarisability, in Å³", "methods_and_checks": ["ωB97M-V without its VV10 term, in PySCF, with all electrons in x2c-TZVPPall and diffuse functions. The polarisability is the electronic part alone, from the dipole in small static fields. The check that follows covers only the members that are marked as within it. On 16 measured polarisabilities (of hydrides, halides, three metallocenes and OsO4), ωB97M-V is off by a mean of 0.31 Å³ (3.6%), which passes the limit of 6% that was set beforehand, as do its trends."], "members": [{"member": "V(NtBu)H3", "ωB97M-V": 15.3}, {"member": "Nb(NtBu)H3", "ωB97M-V": 16.1}, {"member": "Ta(NtBu)H3", "ωB97M-V": 15.7}]}]}